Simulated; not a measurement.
{"film": "amorphous In–Zn oxide (In:Zn = 2:1)", "defect": "one added H", "method": "Plane-wave PAW DFT in VASP 6.6.1, with the potentials In_d, Ga_d_GW, Zn, O and H, at 450 eV, in a periodic amorphous cell of about 72 metal atoms, made self-consistent at the one k-point (¼, ¼, ¼). Each run begins with a rough one in PBEsol, which in a charged cell gives a BRMIX warning, as it starts from neutral atoms. Every run is a single point at a structure that r²SCAN relaxed in our DFT code, in a cell that a learned potential had quenched. A defect's structure is a minimum from a search about one site. It needn't be the lowest there, nor its charge the stable one. The cell has one defect for about 100 O, and a uniform background cancels any charge. Its O are matched to the perfect film's by the least movement, which also names any vacant site, and a distance from the defect is from the nearest of that site and its H. r²SCAN and LAK are meta-GGAs, and HSE06 is a screened hybrid. A shift is a core electron's binding energy, as XPS sees it, less its element's mean in the perfect cell. An initial-state shift has no hole, and is that of the depth of r²SCAN's 1s level, for the metals too. A shift with the hole comes from the cost in total energy of taking an electron from one atom's O 1s, In 3d, Ga 2p or Zn 2p shell and out of the cell, while the valence electrons relax, without spin, and the atoms and the other core electrons are held. That cost less the 1s level's depth is set against its mean over eight O, or two atoms of that metal, drawn at random from the perfect cell, and the difference is added to the initial-state shift. A defect's cell is aligned with the perfect one on the levels of the half of the atoms that lie furthest from the defect. The atoms described are any hydroxyl's O, the nearest metal to any H on metal and, where electrons are trapped, the nearby metal or pair of metals whose spheres gain most s electrons in r²SCAN. Beside an H, those must also match the metals that hold the electrons in our DFT code. If that leaves no O or no metal, the most changed one is added, which is that within 4 Å whose 1s level the defect moves most, up or down. In, Ga and Zn count as bonded to O within 2.65, 2.35 and 2.5 Å, and to H within 2.45, 2.2 and 2.25, and H to O within 1.3.", "film's_making": "The film is modelled by 8 cubic, periodic and stoichiometric cells of 168 atoms, with no surface and no hydrogen of their own. A learned potential cooled each from a melt, at 30 K/ps from 1,900 to 700 K, at no pressure. Most compositions were cooled more slowly, but those like this one then tend to crystallise. r²SCAN relaxed the cells to zero pressure, though a cube keeps a shear stress of about 1 GPa, and aged them: it put a vacancy (neutral, and +2) or a proton at each O, or a hydride beside each metal atom, relaxed, undid that and relaxed again, and kept any form that was over 0.04 eV lower with no O–O or metal–metal bond. A wider search can still find lower ones. A sputtered or ALD film isn't made so, and its structure may differ.", "known_errors": "An initial-state shift can have the wrong sign beside a defect: in our first 450 or so defects, r²SCAN's hole added 0.4 to 1.0 eV at a hydroxyl, and took 0.3 to 1.0 eV from a metal with trapped electrons, 0.2 ± 0.1 from a hydride's metal and 0.1 ± 0.2 from an O beside a vacancy. Beside a charged defect that was alone, with no free carriers, the shifts would be roughly 0.2 eV higher for each positive charge and lower for each negative one, which can be 100% of them, and that isn't added. The few drawn atoms leave the zero of the shifts with a hole unsure by about 0.04 eV, or 8% of a shift of 0.5 eV. In five defects' cells, a cutoff of 600 eV or four k-points moved r²SCAN's shifts by at most 0.01 eV, or 2% of their mean size. Between gases, such shifts were within about 5% of those of PySCF with all electrons, though each metal had only two or three gases. No larger cell was tried, and no second code has repeated a film.", "lab_check": "Against hydroxyls' measured O 1s shifts in eight crystalline hydroxides and oxyhydroxides, r²SCAN's were 14% (0.16 eV) off on average, mostly too small, which passes our bar of 25%. LAK's and HSE06's were 12% off. In amorphous InGaZnO₄, ZnGa₂O₄ and ZnAl₂O₄, seven separations of O 1s from a metal's line, less the same in that metal's own oxide, were 92% (0.23 eV) off in r²SCAN, which misses that bar, though the sources themselves scatter by 0.1 to 0.3 eV. The shifts of metal–metal bonds in GaSe and InSe had the right sign and were 33% too small, but are too few for a test. No shift at a vacancy or a hydride was checked.", "series": "XPS shifts: added H atoms in amorphous In–Zn oxide (In:Zn = 2:1)", "cell": {"name": "cell 7, site 121", "atoms_with_no_defect": "In48 Zn24 O96", "side_Å": 13.01, "film's_density_g/cm³": 6.48}, "charge": "−1", "hydrogen_is": "H on metal", "atoms_within_4_Å_of_the_defect_or_described_below,_by_their_numbers_in_this_cell,_xyz_in_Å": "H 168: 0.00 0.00 0.00; Zn 54: 0.34 -1.56 0.31; Zn 56: -0.54 0.01 -1.58; O 121: -0.81 1.93 -1.74; O 156: 0.61 -1.55 2.21; In 34: 1.13 2.46 -0.96; O 109: -2.13 -1.05 -1.78; O 150: 0.58 -1.16 -2.69; O 113: 2.62 1.02 -1.04; O 153: 1.17 2.48 1.26; O 128: 1.84 -2.53 -0.45; O 143: -1.10 -2.98 0.42; In 24: 2.84 -1.01 -1.45; O 144: -1.55 1.08 2.95; Zn 68: -0.36 -0.29 3.56; O 117: 3.19 0.11 1.95; In 33: -2.70 2.43 -1.02; O 148: -3.25 -1.13 1.60; In 47: -3.09 -2.19 -0.22; Zn 55: -3.21 0.71 1.92; O 94: -1.95 3.23 0.90; In 4: -0.58 2.93 2.49", "about_this_form": ["This form came from a search for H on metal, which usually isn't the lowest at this charge: in r²SCAN a hydroxyl beside a metal–metal bond is often lower.", "The film doesn't go back once this defect is undone, so its changes include a lasting rearrangement."], "atoms": [{"line": "O 1s of atom 143", "is": "the most changed O within 4 Å", "neighbours_(and_how_many_O_each_metal_has)": "Zn at 2.02 Å (3 O), In at 2.16 Å (5 O), In at 2.20 Å (6 O), In at 2.24 Å (6 O)", "from_the_defect_Å": 3.2, "in_the_perfect_film": "In at 2.02 Å (5 O), In at 2.10 Å (6 O), In at 2.13 Å (6 O)", "moved_from_there_Å": 0.23, "initial-state_shift_in_r²SCAN_eV": 0.26, "of_which_the_change_from_the_perfect_film_eV": 0.79, "shift_with_the_hole_eV": {"r²SCAN": 0.28, "LAK": 0.28, "HSE06": 0.26}}, {"line": "Zn 2p of atom 54", "is": "the nearest metal to an H on metal", "neighbours": "O at 1.92, 1.94 and 2.02 Å; H at 1.62 Å; nearest metal Zn at 2.61 Å", "from_the_defect_Å": 1.62, "in_the_perfect_film": "O at 1.95, 1.97, 2.01 and 2.14 Å; nearest metal In at 3.12 Å", "moved_from_there_Å": 1.8, "initial-state_shift_in_r²SCAN_eV": 0.68, "of_which_the_change_from_the_perfect_film_eV": 0.57, "shift_with_the_hole_eV": {"r²SCAN": 0.34, "LAK": 0.27, "HSE06": 0.33}}], "other_atoms_within_4_Å": {"columns": "the atom (and its neighbours), its distance from the defect in Å, its initial-state shift in r²SCAN, and the change in that from the perfect film, in eV", "rows": ["Zn 56 (3 O and 1 H, was 4 O) 1.67 0.80 0.75", "O 121 (In3Zn, was In2Zn) 2.72 0.53 0.57", "O 156 (In2Zn2) 2.77 -0.24 -0.08", "In 34 (5 O) 2.87 0.34 0.40", "O 109 (In2Zn2) 2.97 0.18 0.38", "O 150 (In2Zn2, was InZn3) 2.98 0.05 0.11", "O 113 (In2Zn, was InZn2) 3.00 -0.09 0.17", "O 153 (In4) 3.02 -0.15 0.10", "O 128 (In2Zn2) 3.16 0.34 0.49", "In 24 (5 O) 3.34 0.41 0.10", "O 144 (In2Zn2) 3.50 0.04 -0.17", "Zn 68 (4 O) 3.59 -0.23 -0.21", "O 117 (In3, was In3Zn) 3.74 -0.26 -0.42", "In 33 (5 O) 3.78 0.17 0.12", "O 148 (InZn2) 3.79 -0.24 -0.09", "In 47 (6 O) 3.80 -0.20 0.15", "Zn 55 (4 O) 3.80 0.00 -0.09", "O 94 (In3Zn) 3.88 0.21 0.07", "In 4 (6 O) 3.88 -0.31 0.04"]}, "initial-state_shifts_in_r²SCAN_of_the_cell's_96_O": {"mean_change_from_the_perfect_film_of_the_12_within_4_Å_eV": 0.16, "greatest_eV": {"here": 0.79, "at_the_same_sites_in_the_perfect_film": 0.89}, "number_over_+0.8_eV": {"here": 0, "at_the_same_sites_in_the_perfect_film": 1}}, "rough_addition_to_the_shifts_beside_the_defect_if_it_were_alone,_with_no_background_or_free_carriers,_as_a_point_charge_in_the_film's_calculated_static_permittivity_eV": -0.18, "mean_seconds_for_one_hole_on_16_vCPUs,_with_the_last_two_starting_from_r²SCAN's_orbitals": {"the start in PBEsol": 250, "r²SCAN": 516, "LAK": 482, "HSE06": 2141}, "run_times": ["r²SCAN ground state, with core levels and field gradients, in VASP, 2 runs (168 to 169 atoms): 639 to 877 s each on 16 vCPUs (AMD EPYC).", "single points with a core hole in r²SCAN, then LAK, then HSE06, in VASP, 2 runs (169 atoms): 2,914 to 3,867 s each on 16 vCPUs (Intel Xeon).", "LAK ground state, with core levels and field gradients, in VASP (169 atoms): 582 s on 16 vCPUs (Intel Xeon).", "HSE06 ground state, with core levels and field gradients, in VASP (169 atoms): 2,708 s on 16 vCPUs (AMD EPYC)."]}